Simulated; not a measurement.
{"formula": "Ba2Ni(BO3)2", "space_group": "C2/m", "property": "band gap", "method": {"name": "HSE06, without phonons or spin–orbit coupling", "program": "dft", "known_error": "In our tests on 44 magnetic insulators of 3d metals, HSE06 missed the measured gap, mostly an edge of absorption, by 0.7 eV on average, and was usually too wide."}, "notes": ["Whether the gap is direct is judged in the zone of the magnetic cell, which is twice as large as the crystal's primitive cell and folds its bands.", "Excitations within a partly filled d shell can absorb light far below this gap.", "The remaining notes are on the crystal's structure and ground state.", "r²SCAN+U can choose the wrong magnetic order, or give one to a crystal that really has none."], "values": {"band_gap_eV": 5.17, "gap_type": "indirect", "least_direct_gap_eV": 5.26, "sizes_of_the_largest_moments_within_atomic_spheres_μB": {"Ni": 1.76}}, "structure": {"cell": {"a": 9.321, "b": 5.301, "c": 6.242, "beta": 117.97}, "sites": [["Ba", "4i", 0.218, 0, 0.6741], ["Ni", "2a", 0, 0, 0], ["B", "4i", 0.4189, 0, 0.2271], ["O", "4i", 0.2631, 0, 0.2012], ["O", "8j", -0.002, 0.2741, 0.2409]], "relaxed_in": "r²SCAN+U (U = 2.4 eV on Ni)", "starting_structure": "a calculated one from the Open Quantum Materials Database"}, "ground_state": {"method": "r²SCAN+U", "program": "dft", "energy_above_hull_meV_per_atom": 5, "band_gap_eV": 3.86, "magnetic_order": "antiferromagnetic"}, "run_times": {"this_property": ["HSE06 single point with band energies (22 atoms, 18 k-points, bands at 8 k-points, spin-polarised): 33 s on 16 vCPUs (AMD EPYC)."]}}